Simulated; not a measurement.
{"formula": "La8CoNiRh2", "space_group": "Cmmm", "property": "optical response and colour of a metal", "method": {"name": "r²SCAN", "program": "dft", "known_error": "In our tests on 21 metals, its reflectance near 633 nm missed the measured one by 4 percentage points in the median, but by 19 to 28 in copper, TiN and AuAl₂, and in an earlier test by 38 in VN."}, "notes": ["The spectrum is that of independent particles, without local fields or spin–orbit coupling. The free electrons' damping isn't calculated, but taken as 0.1 eV. The transitions between bands are smeared by 0.1 eV, and their lifetimes, which would smooth peaks and dips, are left out.", "A reflectance is a flat surface's at normal incidence, and the colour is that of its mirror reflection in daylight. They and ε are means over polarisations. The film is free-standing and has that mean ε, and the sunlight is AM1.5G. The sphere is far smaller than the wavelength, and a value for a range is a mean over photon energy. The dip is the lowest clear local minimum from 390 to 750 nm, and its place is only rough.", "r²SCAN misplaces the f levels of La, so the transitions from or to them are unreliable.", "The lowest plasmon is taken as the first energy at which ε₁ rises through zero with an ε₂ under 2, or under 5 if that zero is sharp. The strongest peak of energy loss can lie far higher. Over 8 eV ε₁ often grazes zero, so the plasmon can be many eV wide, and another zero could have counted. Its energy hasn't been tested against measurement.", "The remaining notes are on the crystal's structure and ground state.", "r²SCAN puts the magnetic metals Cr, Fe and Co too low in energy beside many of their compounds, so one that has been made can seem unstable, most of all where that element is among its competing phases."], "values": {"unscreened_plasma_energy_of_free_electrons_eV": 2.66, "least_unscreened_plasma_energy_over_polarisations_eV": 2.36, "polarisation_of_plasmon_and_onset": "along a", "lowest_plasmon_eV": 9.83, "interband_onset_eV": null, "reflectance_percent": {"450 nm": 43, "550 nm": 49, "633 nm": 58, "650 nm": 59}, "permittivity_at_633_nm": {"ε1": -5.6, "ε2": 16}, "dip_in_reflectance": {"wavelength_nm": 450, "reflectance_percent": 43}, "interband_ε2": {"0.5 eV": 47, "0.75 eV": 31, "1 eV": 26, "1.25 eV": 35, "1.5 eV": 31, "2 eV": 15, "3 eV": 13, "5 eV": 5.5}, "plasmonic_quality_−ε1/ε2_at_633_nm": 0.35, "colour_CIELAB": {"L*": 77, "a*": 4, "b*": 7, "C*": 8}, "sunlight_absorbed_by_an_opaque_piece_percent": 44, "daylight_through_a_10_nm_film_percent": 33, "width_of_hyperbolic_range_eV": 0.0, "absorption_of_a_small_sphere_in_water_um2_per_um3": {"400 to 700 nm": 19, "700 to 1350 nm": 4.4}, "mean_interband_ε2_from_800_to_2500_nm": 33}, "structure": {"cell": {"a": 9.486, "b": 9.805, "c": 8.366}, "sites": [["La", "4i", 0, 0.3069, 0], ["La", "4j", 0, 0.3094, 0.5], ["La", "8o", 0.1844, 0, 0.243], ["Co", "2a", 0, 0, 0], ["Ni", "2d", 0, 0, 0.5], ["Rh", "4l", 0, 0.5, 0.2506]], "relaxed_in": "r²SCAN", "starting_structure": "a calculated one from the Alexandria database"}, "ground_state": {"method": "r²SCAN", "program": "dft", "energy_above_hull_meV_per_atom": 66, "magnetic_order": "none"}, "notes_on_the_results": {"notes": ["The free electrons' plasma energy is 2.66 eV (3.0 along a, 2.4 along b and 2.6 along c). The plasmon is given for light polarised along a, where the crystal conducts best. That polarisation's ε₁ first rises through zero at 0.71 eV, but with an ε₂ of 22 that is too damped to count as a plasmon. The lowest zero that is sharp, or has little loss, is the plasmon at 9.83 eV.", "Up to 8 eV, the mean ε₂ of the transitions between bands has a local peak of 36 at 1.3 eV. For light polarised along a, the ε₂ of the transitions between bands is already over 1 at 0.3 eV, the lowest energy that is looked at, so no onset is given. A clear window, in which it stays under 1 just above the plasmon, is looked for only where the plasmon lies under 5 eV.", "At 633 nm, depending on the polarisation, it reflects 62% along a, 57% along b and 55% along c, a contrast of 7 points.", "The absorption of a small sphere of it in water has no strong, clear peak between 0.5 and 5 eV, but rises to 98 μm² per μm³ by 5 eV. The sphere's plasmon needs ε₁ near −3.5 and a small ε₂.", "From 2.31 eV to 3.27 eV, ε₁ is negative for one polarisation and positive for another, and that is the widest of several such stretches. But to count as hyperbolic it has to be larger in size than ε₂ in both, and no such range is 0.05 eV wide. Within that stretch it comes nearest at 3.04 eV, where ε is −2.2 + 11i along a, −1.3 + 13i along b and 2.9 + 13i along c.", "The remaining notes are on the crystal's structure and ground state.", "The crystal's relaxation began in space group P2/m with 12 atoms in the primitive cell, and ended within 0.03 Å of the higher symmetry of space group Cmmm."]}, "run_times": {"this_property": ["r²SCAN single point with independent-particle optics (12 atoms, 150 k-points, 75-point k-mesh for the optics, 300 bands, k·p interpolation between the k-points): 63 s on 16 vCPUs (AMD EPYC)."]}}